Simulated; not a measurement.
{"formula": "GdClF2", "space_group": "Cmcm", "property": "relaxed structure and formation energy", "method": {"name": "r²SCAN", "program": "dft", "known_error": "On oxides and halides in our tests, it missed measured formation enthalpies by 0.07 eV per atom and volumes by 1% on average. Its competing phases and elements may have used any of our builds. Put on one zero, their energies agreed within 0.13 meV per atom in nine of ten, but about one magnetic run in fifty ended in another state."}, "notes": ["A learned potential took the relaxation's first steps, and DFT finished it. No distortion of lower symmetry was looked for, except any that an order of spins or orbitals brings, so the crystal may be unstable against one.", "The hull is built from a list of measured and predicted phases of these elements, in the same method. Most of those were relaxed by a learned potential and then loosely by DFT, which in a few left the potential's cell as it was.", "The formation energy is relative to ferromagnetic hcp Gd, Cl₂ molecules and F₂ molecules.", "Our list of phases has no other structure of this formula, so none was compared.", "The gap of a halide in r²SCAN is typically 25 to 35% too narrow, by our tests.", "r²SCAN can choose the wrong magnetic order, or give one to a crystal that really has none."], "caution": "Some of these results are doubtful; see the notes after them.", "values": {"formation_energy_eV_per_atom": -3.811, "energy_above_hull_meV_per_atom": 0, "cohesive_energy_eV_per_atom": 5.58, "band_gap_eV": 4.05, "gap_is_direct": false, "least_direct_gap_eV": 4.11, "density_g_per_cm3": 5.84, "volume_Å3_per_atom": 16.4, "magnetic_order": "ferromagnetic", "kind_of_order_is_decided_in_this_method": false, "net_moment_μB_per_formula_unit": 7.0, "dimensions_of_bonding": 3, "is_polar": false, "nearest_neighbours_Å": {"Gd–F": 2.35, "Gd–Cl": 2.83}, "neighbours": {"Gd": "6 F (2 at 2.35 and 4 at 2.36 Å) and 3 Cl (1 at 2.83 and 2 at 2.86 Å)", "Cl": "3 Gd (1 at 2.83 and 2 at 2.86 Å)", "F": "3 Gd (1 at 2.35 and 2 at 2.36 Å)"}, "shortest_distances_of_other_pairs_Å": {"Gd–Gd": 3.8}, "lowest_mixture_of_other_formulas": [{"formula": "GdF3", "space_group": "Pnma", "share_of_atoms": 0.5, "formation_energy_eV_per_atom": -4.412, "structure_is_by_analogy": true}, {"formula": "GdCl2F", "space_group": "C2/c", "share_of_atoms": 0.5, "formation_energy_eV_per_atom": -3.206, "structure_is_by_analogy": true}], "energy_above_that_mixture_meV_per_atom": -2}, "structure": {"cell": {"a": 3.798, "b": 9.931, "c": 6.955}, "sites": [["Gd", "4c", 0, 0.238, 0.25], ["Cl", "4c", 0, 0.9535, 0.25], ["F", "8f", 0, 0.3199, 0.5668]], "relaxed_in": "r²SCAN", "before_relaxation": {"source": "a calculated one, made by putting other elements into a structure from the Materials Project or the Crystallography Open Database and relaxing it with the learned potential PET-OMat", "space_group": "Cmcm", "cell": {"a": 3.818, "b": 9.996, "c": 7.07}, "sites": [["Gd", "4c", 0, 0.2403, 0.25], ["Cl", "4c", 0, 0.9545, 0.25], ["F", "8f", 0, 0.3195, 0.5679]]}}, "notes_on_the_results": {"notes": ["Another state ties with parallel spins, which are shown by convention.", "The lowest orders that were compared lie within 1 meV per magnetic atom of each other, so in this method the crystal would order only below about 10 K, if at all, unless other pairs of spins couple more strongly.", "Through its 3 Cl and 6 F, Gd shares faces with 2 Gd, edges with 4 Gd, and corners with 4 Gd.", "The magnetic order is undecided, since the lowest states are too close to rank with confidence.", "The gap depends on the order: in r²SCAN and on the same k-points, another state, with opposed spins and no net moment, has a gap that is 0.06 eV wider.", "The band gap runs from the top of the valence bands at a point near k = (0.3, 0, 0) in the majority spin to the bottom of the conduction bands at Γ in the other. The least direct gap within one spin lies at a point near k = (0.26, 0, 0). Here k is in the reciprocal axes of the conventional cell."]}, "run_times": {"relaxation_and_ground_state": ["r²SCAN single point, 14 runs (spin-polarised): from 6 s (8 atoms, 72 k-points, light settings) to 97 s (16 atoms, 144 k-points) on 4 vCPUs, summing to 3.6 min.", "r²SCAN single point, 2 runs (spin-polarised, light settings): 3 s (16 atoms, 54 k-points) and 6 s (32 atoms, 24 k-points) on 16 vCPUs (AMD EPYC).", "r²SCAN relaxation (8 atoms, 72 k-points, spin-polarised, 6 steps): 11 s on 4 vCPUs (AMD EPYC 9R45).", "r²SCAN single point with band energies (8 atoms, 288 k-points, bands at 100 k-points, spin-polarised): 11 s on 16 vCPUs (Intel Xeon).", "r²SCAN single point with band energies (8 atoms, 288 k-points, bands at 18 k-points, spin-polarised): 19 s on 4 vCPUs (Intel Xeon Platinum 8488C).", "Together these used 22 vCPU-minutes."]}}